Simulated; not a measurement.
{"formula": "SrMnSbO6", "space_group": "P312", "property": "plasma frequency and Fermi velocity", "method": {"name": "r²SCAN+U (U = 1.7 eV on Mn)", "program": "The DFT code and BoltzTraP2 26.3.1", "known_error": "In our tests on 28 metals, its plasma frequencies missed the measured ones by 13% in the median and were mostly too high, most of all in the magnets Fe and FeSn, at 1.7 and 2.6 times the measured."}, "notes": ["BoltzTraP2 interpolated the bands from 549 irreducible k-points. The sums over the Fermi surface are at 300 K, without spin–orbit coupling. The plasma frequency is Drude's, unscreened. All electrons are taken to have one mean free path λ, which isn't calculated. Correlations that make electrons heavier are left out.", "These figures depend on the U, and this method can leave a real Mott insulator metallic.", "These are the figures of the magnetic order that is given, and can change much with that order.", "The remaining notes are on the crystal's structure and ground state.", "r²SCAN+U can choose the wrong magnetic order, or give one to a crystal that really has none."], "caution": "The crystal's structure or ground state is in some doubt; see the notes after the results.", "values": {"plasma_frequency_eV": 0.61, "rms_fermi_velocity_1e5_m_per_s": 0.64, "resistivity_times_mean_free_path_1e-16_ohm_m2": 91.2, "lowest_plasma_frequency_eV": 0.57, "highest_plasma_frequency_eV": 0.68, "resistivity_times_mean_free_path_along_best_axis_1e-16_ohm_m2": 78.7, "resistivity_times_mean_free_path_along_worst_axis_1e-16_ohm_m2": 99.1, "spin_polarisation_of_current_percent": 100}, "structure": {"cell": {"a": 5.119, "c": 5.425}, "sites": [["Sr", "1a", 0, 0, 0], ["Mn", "1d", "1/3", "2/3", 0.5], ["Sb", "1f", "2/3", "1/3", 0.5], ["O", "6l", 0.0135, 0.3863, 0.2999]], "relaxed_in": "r²SCAN+U (U = 1.7 eV on Mn)", "starting_structure": "a calculated one from the Alexandria database"}, "ground_state": {"method": "r²SCAN+U", "program": "dft", "energy_above_hull_meV_per_atom": 128, "magnetic_order": "ferromagnetic"}, "notes_on_the_results": {"notes": ["The plasma frequency is 0.57 eV in the ab plane and 0.68 along c, with a root mean square of 0.61.", "The resistivity times λ is 99.1 × 10⁻¹⁶ Ω m² in the ab plane and 78.7 along c, with a harmonic mean of 91.2.", "The mean plasma frequency is 0.61 eV for the majority spin and 0.00 eV for the minority spin, which add in squares. In these sums the two spins have 0.48 and 0.00 states per eV and atom. With one relaxation time, the current's spin polarisation is 100%, in favour of the majority spin.", "The remaining notes are on the crystal's structure and ground state.", "The Mn ions lie on a symmetry axis and, by a rough count from the net moment, may have their d level partly filled. Uniform strains that split it led to no clearly lower state, but no run started from a Jahn–Teller distortion that alternates from ion to ion. So r²SCAN+U could have missed a gap that needs such a distortion, or an order of the orbitals or charges.", "The crystal comes out as a metal with its U, which suits insulators: a U favours moments, and an order of charges or orbitals that would open a gap can be missed."]}, "run_times": {"this_property": ["r²SCAN+U single point with band energies, 5 runs (9 atoms, 1,536 k-points, spin-polarised): from 27 s (bands at 88 k-points) to 39 s (bands at 320 k-points) on 16 vCPUs (AMD EPYC), summing to 2.9 min.", "BoltzTraP2, band interpolation and Boltzmann transport, 3 runs (9 atoms, 6 bands): from 4 s (88 irreducible k-points) to 4 s (549 irreducible k-points) on 4 vCPUs (AMD EPYC), summing to 12 s.", "Together these used 47 vCPU-minutes."]}}